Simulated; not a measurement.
{"formula": "Sr3Ag7Zn2", "space_group": "R-3m", "property": "electric field gradients and quadrupole couplings", "method": {"name": "r²SCAN", "program": "dft", "known_error": "In our tests on 74 crystals, 83 quadrupole couplings of various elements lay typically 10% from the measured ones, and within 25% four times in five, though small ones can be far off."}, "notes": ["The gradients are for atoms at rest. Vzz is the tensor's principal value of largest size. A coupling is the size of eQVzz/h, for the isotope's tabulated quadrupole moment Q (Stone, IAEA, INDC(NDS)-0833, 2021). A site's number counts its element's sites in the structure's order."], "caution": "Some of these results are doubtful; see the notes after them.", "structure": {"cell": {"a": 5.824, "c": 27.106}, "sites": [["Sr", "3a", 0, 0, 0], ["Sr", "6c", 0, 0, 0.1423], ["Ag", "3b", 0, 0, 0.5], ["Ag", "18h", 0.166, 0.834, 0.4116], ["Zn", "6c", 0, 0, 0.3318]], "relaxed_in": "r²SCAN", "starting_structure": "a calculated one from the Alexandria database"}, "values": {"sites": {"Sr1": {"Vzz_1e21_V_per_m2": 4.65, "asymmetry": 0.0, "isotope": "87Sr", "quadrupole_coupling_size_MHz": 34.3, "highest_NQR_line_MHz": 5.71}, "Sr2": {"Vzz_1e21_V_per_m2": -0.38, "asymmetry": 0.0, "isotope": "87Sr", "quadrupole_coupling_size_MHz": 2.79, "highest_NQR_line_MHz": 0.464}, "Ag1": {"Vzz_1e21_V_per_m2": -8.82, "asymmetry": 0.0}, "Ag2": {"Vzz_1e21_V_per_m2": -6.65, "asymmetry": 0.73}, "Zn": {"Vzz_1e21_V_per_m2": -3.13, "asymmetry": 0.0, "Vzz_axis": "along c", "isotope": "67Zn", "quadrupole_coupling_size_MHz": 9.24, "highest_NQR_line_MHz": 2.77}}}, "ground_state": {"method": "r²SCAN", "program": "dft", "energy_above_hull_meV_per_atom": 44, "magnetic_order": "none"}, "notes_on_the_results": {"notes": ["At Sr1, Sr2, Ag1 and Ag2, a coarser mesh of k-points may change the gradient by up to a quarter, or by 0.04 × 10²¹ V/m² where it is small."]}, "run_times": {"this_property": ["r²SCAN single point with electric field gradients (12 atoms, 864 k-points): 17 s on 16 vCPUs (AMD EPYC).", "r²SCAN single point with electric field gradients (12 atoms, 392 k-points): 38 s on 4 vCPUs (Intel Xeon).", "Together these used 7.1 vCPU-minutes."]}}